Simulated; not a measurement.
{"formula": "Ca2CuSi", "space_group": "R3m", "property": "Bader charges", "method": {"name": "r²SCAN+rVV10, with Bader's analysis of the density", "program": "our DFT code", "known_error": "In our tests on over 100 crystals, our DFT code's and VASP's mean charges of an element differed by 0.01 e in the median, and by about 0.3 e at most, in perchlorates, where our DFT code's match a calculation with all the electrons."}, "notes": ["Sites are numbered by element in the order of the structure's list, and are given only where an element's atoms differ by 0.05 e or more.", "A Bader charge is not an oxidation state: in a salt it's usually smaller, and in an alloy it also counts how the atoms share the space.", "Our own script averages the atoms' charges, and gives any maximum of the density on a bond between two like atoms of a non-metal or metalloid to those atoms.", "Electrons between the atoms, as in an electride, count as an atom's unless the density has a maximum there."], "caution": "The crystal's structure or ground state is in some doubt; see the notes after the results.", "structure": {"cell": {"a": 4.081, "c": 22.419}, "sites": [["Ca", "3a", 0, 0, 0], ["Ca", "3a", 0, 0, 0.173], ["Cu", "3a", 0, 0, 0.4196], ["Si", "3a", 0, 0, 0.7536]], "relaxed_in": "r²SCAN+rVV10", "starting_structure": "a calculated one from the Alexandria database"}, "values": {"mean_charges_e": {"Ca": 0.98, "Cu": -0.79, "Si": -1.17}, "charges_of_unlike_sites_e": {"Ca1": 1.1, "Ca2": 0.85}, "mean_basin_volumes_Å3": {"Ca": 27.6, "Cu": 22.1, "Si": 30.5}}, "ground_state": {"method": "r²SCAN+rVV10", "program": "our DFT code", "energy_above_hull_meV_per_atom": 50, "magnetic_order": "ferromagnetic", "kind_of_order_is_decided_in_this_method": false}, "notes_on_the_results": {"notes": ["The remaining notes are on the crystal's structure and ground state.", "The magnetic order is undecided, since a rougher run with opposed spins, which are slight within the atomic spheres, ended near or below parallel spins and wasn't followed up. DFT often gives a metal weak moments that the real one lacks, so this one's may not be real."]}, "run_times": {"this_property": ["Our DFT code, r²SCAN+rVV10 single point with Bader charges (4 atoms, 2,048 k-points, spin-polarised): 54 s on 16 vCPUs (AMD EPYC)."]}}